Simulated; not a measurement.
{"material": "amorphous SiO₂/largely crystalline HfO₂ with an oxide layer of 75% Li and 25% Dy", "family": "dipole layers between amorphous silica and largely crystalline hafnia", "design": {"dopant": "Li", "codopant": "Dy", "share": 25}, "added_cations_1e14_per_cm2": {"Dy": 1.81, "Li": 5.44}, "method": "Learned potentials made this structure. NEP89 quenched the two films, and PET-MAD relaxed them, and then, with every mass set to 25 u, melted the middle of the stack at 5000 K, held it at 3200 K for 4.5 ps, cooled it to 1400 K in 9 ps and then to 100 K, and relaxed it. r²SCAN in our DFT code at 500 eV (PAW, Γ point, dipole correction) then relaxed it for up to 12 steps, towards 0.12 eV/Å. Atoms tagged 0 stayed where the potentials put them, and those tagged 2 moved as one body. The undoped stacks' and crystalline oxides' values were calculated beforehand in our DFT code, with the same PAW files. A threshold shift is the vacuum step of a blank, which is the same stack with a layer of HfO₂, less this stack's. The learned potential is poor for open 4f shells, so it melted Y in place of Dy, and only the DFT relaxation tells the two apart. There Dy is trivalent, with its 4f electrons held in the core, so their levels are left out of the gap.", "check_against_measurements": "This method missed its check: for six elements, differences between mean shifts were 0.32 V off, where 0.25 was allowed and predicting no change gives 0.44. That supports a large change's direction, and not its size. The other quantities are unchecked. Measured with Dy alone, in other stacks: about −0.25 V from a 1 nm cap, of which an unknown share reached the interface (Van Elshocht et al., Journal of Vacuum Science and Technology B 27, 209, 2009). No measured shift was compared for Li.", "limits": "There is no silicon channel, gate metal or fixed charge, and the layer was put at the interface by hand. The potentials have no explicit long-range electrostatics. PET-MAD's energies favour large dipoles more than r²SCAN's do, so it probably exaggerates differences between layers. The slab's free faces can set its gap. The melt's height is fixed by an assumed volume for each oxide, which the added thickness mostly repeats.", "note": "This is one small glass. Its step scatters from glass to glass by 0.6 to 1.2 V, depending on the layer, so only the mean of many is a prediction. A state's shares are as our DFT code divides it among the atoms, and another division would give other shares.", "caution": "Some of these results are doubtful; see the notes after them.", "zero_of_the_shifts": "The blank only adds HfO₂ to HfO₂, which should shift nothing, yet its vacuum step lies 0.26 ± 0.05 V from that of the stack with no layer, for an unknown cause. So the zero of these shifts is unsure by about that much, and those from the blank were mostly more negative than the measured ones.", "threshold_shift_of_all_cells_V": {"mean": -0.707, "standard_error": 0.075, "cells": 128, "mean_from_the_stack_with_no_layer": -0.443}, "r2SCAN": {"vacuum_step_hafnia_less_silica_eV": -1.403, "slab_gap_eV": 3.03, "highest_filled_state_shares": {"O": 0.94, "Si": 0.04, "Hf": 0.0, "Li": 0.02, "Dy": 0.0}, "lowest_empty_state_shares": {"O": 0.39, "Si": 0.0, "Hf": 0.61, "Li": 0.0, "Dy": 0.0}, "threshold_shift_V": -0.223, "largest_force_left_eV_per_angstrom": 0.046, "dopants": {"Dy": {"effective_coordination_number": 5.57, "oxygen_bond_angstrom": 2.301, "share_of_its_oxygens_on_Si": 0.45, "share_of_its_oxygens_on_Hf": 0.73}, "Li": {"effective_coordination_number": 2.95, "oxygen_bond_angstrom": 1.949, "share_of_its_oxygens_on_Si": 0.82, "share_of_its_oxygens_on_Hf": 0.24}}, "Si_O_Si_bridges": 42, "oxygens_on_one_Si": 12, "O_O_bonds": 0}, "structure_from_the_learned_potentials": {"cell_angstrom": [10.5, 10.5, 28.0], "elements": "O Si O O O O O O O O O O O Si Si Si O O Si Si O O O O Si Si O Si Si O Si O Si O O O O Si O Si Si O O O Si O O O O O Si O O O O O O O Si O Si O Si O O Si Si Si Si O O O O Hf O O O Hf O O O Hf O O Hf O O Hf Hf O O Hf O O O O Hf O O O O Hf Hf O Hf O Hf Hf O Hf O O O Hf O O Hf O O Hf O O O Hf Hf O Hf O O O O Hf Hf O O Hf O O O O O Hf O O Li Li Li O Dy Li O Li Li O Dy O O O", "tags": "10011000111011110011001000001110011011000111110101101001111000011100110012112122211122112221111112212122222121121222112122112111221221122111222111111111111111", "positions_angstrom": [[10.454, 7.939, 12.063], [8.002, 7.991, 6.248], [7.133, 3.147, 7.619], [8.25, 6.581, 9.946], [1.78, 6.381, 10.935], [8.863, 3.274, 5.711], [6.727, 7.056, 5.862], [1.797, 2.548, 8.698], [9.553, 10.381, 12.302], [5.208, 8.445, 12.748], [3.705, 9.871, 11.148], [3.029, 1.208, 6.784], [1.621, 0.572, 12.814], [6.43, 2.369, 11.542], [0.235, 5.787, 14.726], [3.727, 9.121, 12.681], [7.755, 9.486, 5.586], [6.931, 1.698, 5.362], [6.104, 5.112, 12.482], [3.83, 3.743, 11.703], [6.109, 5.636, 7.994], [7.339, 0.576, 7.723], [10.445, 3.835, 10.313], [2.779, 5.827, 8.6], [5.842, 5.8, 6.407], [6.678, 1.872, 8.49], [9.803, 2.257, 8.167], [6.895, 0.259, 6.164], [4.42, 9.088, 9.841], [2.512, 8.04, 12.812], [1.294, 7.076, 12.299], [10.271, 7.116, 8.379], [10.006, 3.238, 6.848], [2.403, 3.15, 11.918], [6.799, 5.538, 13.841], [5.298, 10.439, 6.166], [6.118, 6.429, 11.515], [7.71, 4.961, 15.025], [10.113, 4.796, 7.294], [2.876, 5.554, 7.0], [8.895, 7.682, 9.038], [7.074, 1.846, 10.072], [9.12, 5.675, 14.728], [6.75, 1.553, 12.891], [9.264, 8.926, 11.641], [10.144, 2.255, 13.035], [8.03, 8.326, 7.833], [3.996, 4.922, 10.579], [1.516, 6.285, 6.415], [4.798, 2.439, 11.292], [0.229, 1.055, 12.141], [4.183, 9.732, 8.332], [6.911, 3.957, 11.63], [0.881, 2.665, 6.199], [4.234, 6.1, 6.276], [9.235, 9.042, 9.988], [3.777, 10.096, 13.969], [3.87, 7.595, 9.992], [3.122, 6.172, 10.072], [3.01, 3.944, 6.807], [10.464, 6.344, 6.956], [6.355, 4.455, 5.592], [4.367, 0.51, 7.37], [0.862, 5.778, 13.192], [0.33, 1.241, 10.492], [6.34, 8.044, 11.665], [2.219, 2.569, 7.118], [7.271, 3.165, 6.006], [0.361, 2.568, 9.496], [5.998, 8.885, 10.278], [9.401, 7.14, 5.949], [5.075, 1.674, 8.272], [7.481, 2.108, 19.004], [9.194, 10.203, 22.21], [3.855, 10.125, 18.805], [9.404, 4.631, 17.548], [5.693, 8.74, 20.816], [9.084, 6.379, 18.495], [2.194, 0.963, 20.63], [2.194, 3.488, 20.818], [7.444, 0.997, 22.586], [7.291, 8.952, 16.807], [4.667, 4.489, 12.914], [9.125, 8.023, 17.013], [7.443, 7.621, 21.106], [3.942, 6.248, 22.577], [5.375, 10.224, 16.764], [2.218, 0.734, 14.864], [2.194, 10.205, 22.211], [3.945, 9.055, 22.637], [9.192, 0.957, 20.627], [5.6, 0.973, 18.447], [5.904, 2.334, 16.942], [7.253, 4.832, 18.87], [0.818, 4.476, 15.458], [7.421, 7.471, 18.948], [7.606, 3.461, 17.409], [3.944, 0.997, 22.581], [2.194, 8.738, 20.819], [7.549, 10.221, 15.288], [5.694, 6.214, 20.625], [2.409, 6.139, 18.531], [3.944, 2.372, 21.11], [9.194, 3.483, 20.821], [5.694, 4.957, 22.206], [7.441, 3.807, 22.636], [3.942, 7.624, 21.108], [0.486, 3.402, 17.108], [7.443, 9.055, 22.633], [3.978, 8.753, 17.386], [3.881, 2.109, 18.866], [0.445, 3.804, 22.636], [4.15, 5.121, 17.954], [5.695, 10.206, 22.21], [9.195, 8.734, 20.818], [0.441, 6.245, 22.586], [9.278, 0.774, 18.576], [4.079, 7.438, 19.021], [9.197, 6.207, 20.625], [2.17, 0.824, 18.418], [2.188, 6.212, 20.627], [3.944, 3.807, 22.636], [2.501, 9.976, 16.525], [0.586, 8.761, 16.529], [0.443, 7.618, 21.111], [9.223, 1.991, 16.931], [5.796, 6.126, 18.391], [2.313, 7.577, 17.117], [0.444, 9.054, 22.638], [7.443, 6.248, 22.578], [7.002, 5.311, 16.458], [2.193, 4.956, 22.209], [7.442, 2.37, 21.112], [1.76, 1.872, 16.7], [1.6, 4.418, 18.26], [0.444, 2.369, 21.11], [5.694, 3.489, 20.816], [7.813, 8.447, 12.173], [0.387, 10.068, 18.243], [7.532, 10.209, 18.301], [5.696, 0.963, 20.629], [9.194, 4.955, 22.21], [0.442, 0.995, 22.582], [0.211, 10.348, 15.283], [8.964, 0.193, 8.934], [2.98, 1.308, 11.588], [9.101, 4.978, 10.069], [0.44, 2.074, 18.99], [8.964, 1.25, 14.629], [6.53, 5.929, 9.615], [0.422, 7.081, 18.933], [0.698, 3.896, 12.134], [3.989, 3.348, 17.348], [5.683, 7.672, 16.918], [5.553, 1.076, 14.882], [7.869, 3.333, 15.17], [3.683, 1.996, 14.935], [0.576, 7.268, 15.229]]}, "structure_after_r2SCAN": {"cell_angstrom": [10.5, 10.5, 28.0], "elements": "O Si O O O O O O O O O O O Si Si Si O O Si Si O O O O Si Si O Si Si O Si O Si O O O O Si O Si Si O O O Si O O O O O Si O O O O O O O Si O Si O Si O O Si Si Si Si O O O O Hf O O O Hf O O O Hf O O Hf O O Hf Hf O O Hf O O O O Hf O O O O Hf Hf O Hf O Hf Hf O Hf O O O Hf O O Hf O O Hf O O O Hf Hf O Hf O O O O Hf Hf O O Hf O O O O O Hf O O Li Li Li O Dy Li O Li Li O Dy O O O", "tags": "10011000111011110011001000001110011011000111110101101001111000011100110012112122211122112221111112212122222121121222112122112111221221122111222111111111111111", "positions_angstrom": [[10.511, 8.124, 12.044], [8.002, 7.991, 6.248], [7.133, 3.147, 7.619], [8.268, 6.597, 9.972], [1.779, 6.624, 10.794], [8.863, 3.274, 5.711], [6.727, 7.056, 5.862], [1.797, 2.548, 8.698], [9.481, 10.494, 12.228], [5.252, 8.56, 12.728], [3.734, 9.924, 11.087], [3.029, 1.208, 6.784], [1.632, 0.551, 12.629], [6.475, 2.497, 11.49], [0.264, 5.988, 14.521], [3.77, 9.229, 12.631], [7.755, 9.486, 5.586], [6.931, 1.698, 5.362], [6.085, 5.247, 12.378], [3.841, 3.789, 11.737], [6.109, 5.636, 7.994], [7.339, 0.576, 7.723], [10.488, 3.859, 10.301], [2.779, 5.827, 8.6], [5.842, 5.8, 6.407], [6.678, 1.872, 8.49], [9.803, 2.257, 8.167], [6.895, 0.259, 6.164], [4.471, 9.123, 9.817], [2.588, 8.125, 12.777], [1.343, 7.244, 12.202], [10.271, 7.116, 8.379], [10.006, 3.238, 6.848], [2.435, 3.152, 11.943], [6.798, 5.813, 13.67], [5.298, 10.439, 6.166], [6.042, 6.542, 11.393], [7.75, 5.252, 14.821], [10.113, 4.796, 7.294], [2.876, 5.554, 7.0], [8.895, 7.682, 9.038], [7.095, 1.902, 10.06], [9.153, 5.93, 14.456], [6.879, 1.734, 12.844], [9.257, 9.009, 11.607], [10.258, 2.33, 12.93], [8.03, 8.326, 7.833], [3.935, 4.991, 10.638], [1.516, 6.285, 6.415], [4.838, 2.512, 11.296], [0.229, 1.076, 12.042], [4.183, 9.732, 8.332], [6.913, 4.097, 11.534], [0.881, 2.665, 6.199], [4.234, 6.1, 6.276], [9.23, 9.067, 9.956], [3.802, 10.27, 13.862], [3.984, 7.614, 9.932], [3.145, 6.252, 10.039], [3.01, 3.944, 6.807], [10.464, 6.344, 6.956], [6.355, 4.455, 5.592], [4.367, 0.51, 7.37], [0.926, 5.901, 13.017], [0.279, 1.237, 10.399], [6.359, 8.128, 11.627], [2.219, 2.569, 7.118], [7.271, 3.165, 6.006], [0.355, 2.591, 9.466], [6.05, 9.002, 10.259], [9.401, 7.14, 5.949], [5.075, 1.674, 8.272], [7.467, 2.357, 18.723], [9.183, 10.474, 21.913], [3.854, 10.366, 18.554], [9.403, 4.854, 17.328], [5.683, 9.01, 20.519], [9.064, 6.629, 18.199], [2.183, 1.233, 20.333], [2.184, 3.759, 20.521], [7.434, 1.268, 22.288], [7.273, 9.161, 16.564], [4.719, 4.548, 12.911], [9.114, 8.253, 16.735], [7.432, 7.892, 20.809], [3.931, 6.518, 22.28], [5.374, 10.464, 16.53], [2.186, 0.959, 14.655], [2.184, 10.476, 21.914], [3.934, 9.326, 22.34], [9.181, 1.228, 20.33], [5.594, 1.229, 18.172], [5.914, 2.565, 16.642], [7.224, 5.065, 18.62], [0.808, 4.668, 15.245], [7.4, 7.73, 18.645], [7.6, 3.708, 17.156], [3.933, 1.268, 22.284], [2.183, 9.009, 20.522], [7.536, 10.411, 15.065], [5.684, 6.485, 20.328], [2.415, 6.379, 18.24], [3.933, 2.643, 20.813], [9.183, 3.754, 20.524], [5.683, 5.227, 21.909], [7.43, 4.078, 22.339], [3.932, 7.894, 20.811], [0.47, 3.62, 16.896], [7.432, 9.326, 22.336], [3.97, 9.0, 17.118], [3.876, 2.366, 18.554], [0.434, 4.075, 22.339], [4.149, 5.373, 17.634], [5.684, 10.477, 21.913], [9.185, 9.005, 20.521], [0.43, 6.516, 22.289], [9.27, 0.994, 18.303], [4.075, 7.682, 18.733], [9.186, 6.478, 20.328], [2.171, 1.057, 18.148], [2.177, 6.482, 20.33], [3.934, 4.077, 22.339], [2.482, 10.232, 16.309], [0.57, 8.974, 16.308], [0.433, 7.888, 20.814], [9.199, 2.219, 16.672], [5.784, 6.369, 18.1], [2.323, 7.821, 16.84], [0.434, 9.325, 22.34], [7.432, 6.519, 22.28], [7.079, 5.649, 16.253], [2.183, 5.226, 21.912], [7.432, 2.641, 20.814], [1.733, 2.104, 16.439], [1.612, 4.658, 17.994], [0.434, 2.64, 20.813], [5.683, 3.76, 20.518], [7.838, 8.469, 12.158], [0.379, 10.301, 18.013], [7.536, 10.449, 18.037], [5.686, 1.234, 20.332], [9.183, 5.225, 21.913], [0.431, 1.266, 22.284], [0.174, 10.563, 15.097], [9.063, 0.25, 8.917], [2.998, 1.343, 11.449], [9.188, 5.049, 10.124], [0.423, 2.324, 18.711], [8.901, 1.479, 14.44], [6.574, 5.932, 9.592], [0.409, 7.343, 18.613], [0.755, 3.947, 12.107], [3.963, 3.593, 16.974], [5.652, 7.911, 16.62], [5.522, 1.267, 14.685], [7.891, 3.633, 14.96], [3.654, 2.218, 14.702], [0.608, 7.47, 15.005]]}, "notes_on_the_results": {"known_limit": "Where our DFT code holds a lanthanide's 4f shell in the core, it uses pslibrary's PAW files with an added f projector. That projector was set by agreement with VASP, so a repeat in VASP isn't wholly independent. "}, "run_times": ["melt and quench of 2 cells with the learned potential PET-MAD, 64 runs (158 atoms): 2,567 to 4,824 s each on 4 vCPUs (AMD EPYC, Intel Xeon).", "r²SCAN relaxation in our DFT code, 128 runs (158 atoms): 110 to 700 s each on 16 vCPUs (AMD EPYC, Intel Xeon).", "HSE06 single point in our DFT code, 4 runs (158 atoms): 462 to 659 s each on 16 vCPUs (AMD EPYC)."]}